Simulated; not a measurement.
{"material": "amorphous Hf₆₃Ta₁₉Y₁₂Si₆ oxide", "nominal_atomic_percent": {"Hf": 20.76, "O": 67.05, "Si": 1.98, "Ta": 6.26, "Y": 3.95}, "how_its_cells_were_made": "The learned potential PET-MAD-S 1.6 cooled 6 melts of about 99 atoms (starting temperature 4200 to 4500 K) at 93 to 99 K/ps, with its pressure corrected to DFT's, to 45% of their starting temperature, and then to 300 K in a few ps. VASP, in r²SCAN+rVV10 without spin, then relaxed each glass's atoms and volume at 0 K. Springs kept the hot anions from pairing. So fast a quench leaves more disorder than a real glass has, and the composition may really crystallise or unmix.", "cell": "Number 3 of 6. One cell's values scatter about the glass's.", "atoms_in_the_cell": {"Hf": 20, "O": 65, "Si": 2, "Ta": 6, "Y": 4}, "structure": {"method": "A learned potential's quench, last relaxed in r²SCAN+rVV10 by our DFT code.", "cubic_cell_side_angstrom": 10.678, "positions_angstrom": {"Hf": [[5.91, 0.72, 7.83], [8.26, 2.54, 6.44], [5.78, 1.24, 3.06], [6.13, 4.93, 4.02], [3.51, 9.88, 1.44], [2.85, 6.66, 8.82], [3.45, 3.18, 4.34], [8.76, 10.22, 5.08], [7.93, 5.86, 1.18], [3.16, 6.79, 3.96], [6.46, 8.03, 5.95], [0.93, 8.58, 6.56], [0.38, 1.63, 10.13], [10.68, 7.35, 10.12], [0.9, 1.34, 6.66], [0.58, 8.59, 3.19], [3.12, 2.54, 0.8], [5.49, 8.48, 9.45], [2.65, 10.04, 8.97], [6.27, 8.59, 2.49]], "O": [[4.77, 7.68, 4.85], [8.15, 3.74, 4.87], [7.05, 2.13, 1.49], [4.22, 2.01, 7.77], [4.24, 5.24, 3.25], [9.7, 10.54, 9.87], [7.06, 1.77, 9.24], [1.17, 8.46, 8.64], [7.16, 7.13, 10.52], [5.49, 3.15, 3.43], [3.24, 4.74, 0.91], [6.34, 2.46, 6.68], [6.29, 7.3, 7.82], [1.52, 1.07, 8.55], [10.55, 8.74, 1.08], [10.34, 8.82, 4.98], [9.82, 10.28, 3.09], [5.35, 9.09, 0.71], [3.94, 7.6, 2.2], [0.73, 4.07, 6.99], [7.01, 9.78, 8.91], [2.13, 2.26, 5.53], [1.22, 3.25, 0.1], [7.98, 0.51, 6.98], [4.86, 4.37, 5.68], [9.08, 6.93, 3.02], [6.31, 6.58, 2.5], [4.74, 2.85, 10.36], [4.3, 1.09, 1.62], [2.14, 10.23, 6.64], [9.87, 1.55, 5.46], [1.66, 6.6, 7.04], [2.75, 8.91, 10.59], [9.16, 7.97, 8.85], [10.14, 2.59, 8.52], [10.34, 10.22, 7.11], [8.13, 4.35, 10.45], [10.21, 5.57, 8.87], [2.12, 9.79, 2.9], [1.43, 6.8, 2.81], [10.47, 5.99, 5.49], [3.45, 4.9, 8.1], [2.28, 5.06, 4.97], [10.29, 4.3, 3.24], [2.11, 8.23, 4.94], [9.87, 1.47, 1.2], [4.48, 6.71, 10.12], [3.77, 8.32, 8.17], [9.91, 6.08, 0.76], [7.66, 9.77, 1.52], [4.31, 1.31, 4.5], [4.59, 10.45, 9.14], [7.8, 4.6, 2.78], [8.72, 4.28, 7.37], [6.18, 4.35, 8.67], [5.55, 9.89, 6.41], [1.65, 6.33, 10.37], [7.58, 1.04, 4.08], [7.37, 6.2, 5.15], [5.99, 4.78, 0.9], [2.47, 3.05, 2.64], [8.28, 8.77, 6.56], [2.14, 0.72, 0.24], [4.99, 9.92, 3.17], [7.34, 8.99, 4.22]], "Si": [[10.18, 4.18, 8.1], [1.18, 5.37, 6.1]], "Ta": [[8.79, 9.73, 8.25], [9.12, 5.53, 4.2], [6.62, 3.05, 10.52], [9.38, 10.27, 1.23], [4.58, 5.95, 1.21], [4.83, 3.74, 7.52]], "Y": [[1.02, 4.97, 1.56], [3.78, 9.95, 5.08], [8.85, 2.55, 3.0], [7.77, 5.94, 8.67]]}}, "density": {"method": "The volume that VASP's r²SCAN+rVV10 gave after the learned potential's quench.", "known_error": "It was 4% from the measured density (root mean square) in 45 oxide glasses and dense films.", "g_per_cm3": 8.33}, "thermal_conductivity": {"method": "Calculated by the harmonic theory of Allen and Feldman, in r²SCAN+rVV10 without spin, by our plane-wave PAW DFT code. That relaxed the cell's atoms again at its volume, to 0.003 eV/Å, and found its force constants by perturbation theory, at 500 eV and Γ. They were interpolated to 4×4×4 wavevectors, with the long-ranged forces of the Born charges. A mode's diffusivity sums its couplings to the others by the heat flux, and we gave that sum's delta function a Gaussian's standard deviation of 1.1 meV, which is four spacings of the lower half of the modes. The modes have Bose–Einstein statistics, and the structure is frozen at every temperature. Anharmonicity, the long free paths of sound waves, any electrons' heat and a film's interfaces are left out.", "known_error": "It usually reads low, and it failed its check on films. For about 55 bulk oxide glasses at room temperature, it gave a median 0.8 of the measured value, and 0.65 to 1.1 for eight in ten. About a quarter of those were measured as diffusivities, which we multiplied by our own heat capacities. For 19 oxide and nitride films the median was 0.8 too, but that range was 0.5 to 1.6, and it predicted the changes between one laboratory's films no better than assuming none. In–Zn and In–Ga–Zn oxides read 0.45 to 0.75, and no oxide of Hf or Zr could be checked. Other temperatures are nearly unchecked, and the cold values can be much lower still, as Si₃N₄'s was at 100 K.", "at_300_k_w_per_m_k": 0.801, "along_x_y_and_z_at_300_k_w_per_m_k": [0.795, 0.792, 0.814], "by_temperature_w_per_m_k": {"100 K": 0.402, "150 K": 0.549, "200 K": 0.66, "250 K": 0.741, "300 K": 0.801, "400 K": 0.876, "500 K": 0.919, "600 K": 0.945}}, "dielectric_response": {"method": "Perturbation theory in r²SCAN+rVV10 by our DFT code, on a shifted 2×2×2 mesh, with the ions' part from the harmonic modes at Γ. One soft mode can dominate that part in a cell.", "known_error": "These weren't themselves checked against measurements. In 356 oxide cells both constants were a median 2% above those of a method in VASP, whose static constant erred by about 25% against measured oxides. That one was 1.6 to 1.8 times too high for five of nine films with much La or Zr, and only 0.4 to 0.6 of the four highest measured constants, those of Nb₂O₅, SrTa₂O₆, LaLuO₃ and a bismuth borate.", "electronic_dielectric_constant": 4.23, "static_dielectric_constant": 20.9, "mean_born_charges_e": {"Hf": 5.05, "O": -2.43, "Si": 3.58, "Ta": 5.63, "Y": 4.03}}, "run_times": ["r²SCAN+rVV10 relaxation, perturbation theory with a field and Allen–Feldman sums in our DFT code (97 atoms): 523 s on 16 vCPUs (AMD EPYC)."]}